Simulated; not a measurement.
{"formula": "Rb", "space_group": "Im-3m", "property": "the elastic constants, and the bulk, shear and Young's moduli", "method": {"name": "small strains, starting from the crystal as relaxed in revTPSS", "program": "VASP 6.6.1", "run_in": "revTPSS", "as_run": ["VASP strained the relaxed crystal, in revTPSS."], "in_general": "The cell is strained slightly along each independent direction, its atoms are relaxed, and the elastic constants are read from the stresses, in the ground state's own method and magnetic order. The moduli are Hill's means for a dense polycrystal at 0 K. They say how a perfect crystal gives at first, and nothing of when it yields or breaks. Our DFT code, VASP or ABINIT gives the forces and stresses, and our own scripts fit the constants to them. Outside our DFT code they also relax the atoms, and they correct VASP's stress for its cutoff."}, "notes": ["VASP strained the relaxed crystal, in revTPSS."], "caution": "Some of these results are doubtful; see the notes after them.", "structure": {"cell": {"a": 5.705}, "sites": [["Rb", "2a", 0, 0, 0]], "relaxed_in": "revTPSS", "starting_structure": "a measured one from the Crystallography Open Database"}, "values": {"bulk_modulus_in_GPa": 3, "shear_modulus_in_GPa": 1, "Young's_modulus_in_GPa": 3}, "notes_on_the_results": {"notes": ["Elastic constants in GPa (atoms relaxed under strains of about 2%): C₁₁ = 3.0, C₁₂ = 2.5, C₄₄ = 2.1.", "A polycrystal, by Hill's mean: bulk modulus 2.6 GPa, shear modulus 1.0 GPa, Young's modulus 2.6 GPa, Poisson's ratio 0.34. The crystal is so anisotropic that the mean is only a rough guide, since Reuss's and Voigt's bounds put the shear modulus between 0.6 and 1.4 GPa."]}, "run_times": {"this_calculation": ["The learned potential PET-OMat, finite-difference Hessian to precondition DFT's relaxation, 2 runs (1 atom): 1 s each on 4 vCPUs (AMD EPYC).", "VASP, revTPSS relaxation in a fixed cell for the elastic constants, 2 runs (1 atom, 17×17×17 k-mesh, 1 step): 2.1 to 2.3 min each on 16 vCPUs (AMD EPYC).", "Together these used 72 vCPU-minutes."]}}